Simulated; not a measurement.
{"formula": "CuAsS", "space_group": "R-3m", "property": "optical response and colour of a metal", "method": {"name": "r²SCAN+rVV10", "program": "dft", "known_error": "In our tests on 21 metals, its reflectance near 633 nm missed the measured one by 4 percentage points in the median, but by 19 to 28 in copper, TiN and AuAl₂, and in an earlier test by 38 in VN."}, "notes": ["The spectrum is that of independent particles, without local fields or spin–orbit coupling. The free electrons' damping isn't calculated, but taken as 0.1 eV. The transitions between bands are smeared by 0.1 eV, and their lifetimes, which would smooth peaks and dips, are left out.", "A reflectance is a flat surface's at normal incidence, and the colour is that of its mirror reflection in daylight. They and ε are means over polarisations. The film is free-standing and has that mean ε, and the sunlight is AM1.5G. The sphere is far smaller than the wavelength, and a value for a range is a mean over photon energy. The dip is the lowest clear local minimum from 390 to 750 nm, and its place is only rough.", "r²SCAN+rVV10 puts the filled d bands of Cu too high, so any transitions from them begin too low, in a true metal by some tenths of an eV. Local fields would change ε most for light polarised perpendicular to its layers.", "The lowest plasmon is taken as the first energy at which ε₁ rises through zero with an ε₂ under 2, or under 5 if that zero is sharp. The strongest peak of energy loss can lie far higher. Over 8 eV ε₁ often grazes zero, so the plasmon can be many eV wide, and another zero could have counted. Its energy hasn't been tested against measurement."], "values": {"unscreened_plasma_energy_of_free_electrons_eV": 3.92, "least_unscreened_plasma_energy_over_polarisations_eV": 3.09, "polarisation_of_plasmon_and_onset": "across c", "lowest_plasmon_eV": 19.29, "interband_onset_eV": null, "reflectance_percent": {"450 nm": 25, "550 nm": 20, "633 nm": 17, "650 nm": 19}, "permittivity_at_633_nm": {"ε1": 2.0, "ε2": 3.1}, "dip_in_reflectance": {"wavelength_nm": 620, "reflectance_percent": 16}, "interband_ε2": {"0.5 eV": 46, "0.75 eV": 26, "1 eV": 13, "1.25 eV": 7.0, "1.5 eV": 4.3, "2 eV": 2.9, "3 eV": 5.6, "5 eV": 9.1}, "colour_CIELAB": {"L*": 53, "a*": -3, "b*": -9, "C*": 9}, "sunlight_absorbed_by_an_opaque_piece_percent": 54, "daylight_through_a_10_nm_film_percent": 66, "width_of_hyperbolic_range_eV": 0.0, "absorption_of_a_small_sphere_in_water_um2_per_um3": {"400 to 700 nm": 14, "700 to 1350 nm": 19}, "mean_interband_ε2_from_800_to_2500_nm": 17}, "structure": {"cell": {"a": 3.668, "c": 28.765}, "sites": [["Cu", "6c", 0, 0, 0.1959], ["As", "6c", 0, 0, 0.3563], ["S", "6c", 0, 0, 0.1127]], "relaxed_in": "r²SCAN+rVV10", "starting_structure": "a calculated one from the Alexandria database"}, "ground_state": {"method": "r²SCAN+rVV10", "program": "dft", "energy_above_hull_meV_per_atom": 93, "magnetic_order": "none"}, "notes_on_the_results": {"notes": ["The free electrons' plasma energy is 3.92 eV (4.3 across c and 3.1 along c). The plasmon is given for light polarised across c, where the crystal conducts best. That polarisation's ε₁ first rises through zero at 1.86 eV, but with an ε₂ of 3.2 that is too damped to count as a plasmon. With such a loss a zero counts only if its width is under a fifth of its energy, and this one's width is 0.42 eV. The lowest zero that is sharp, or has little loss, is the plasmon at 19.29 eV. By axis, the lowest plasmons are: none under 8 eV (a zero at 1.86 eV is too damped) across c and 1.63 eV along c.", "Up to 8 eV, the mean ε₂ of the transitions between bands has a local peak of 12 at 4.7 eV. For light polarised across c, the ε₂ of the transitions between bands is already over 1 at 0.3 eV, the lowest energy that is looked at, so no onset is given. A clear window, in which it stays under 1 just above the plasmon, is looked for only where the plasmon lies under 5 eV.", "At 633 nm, depending on the polarisation, it reflects 16% across c and 18% along c, a contrast of 3 points by the unrounded values.", "Between 0.5 and 5 eV, a small sphere of it in water absorbs with its most prominent peak at 1.56 eV, where its cross-section for each volume is 34 μm² per μm³ and ε is −1.5 + 2.5i for the polarisation that absorbs most. By 5 eV that cross-section has risen further, to 52. The sphere's plasmon needs ε₁ near −3.5 and a small ε₂.", "From 4.76 eV to 5.64 eV, ε₁ is negative for one polarisation and positive for another, and that is the widest of several such stretches. But to count as hyperbolic it has to be larger in size than ε₂ in both, and no such range is 0.05 eV wide. Within that stretch it comes nearest at 4.94 eV, where ε is −2.3 + 10i across c and 2.1 + 9.4i along c.", "The remaining notes are on the crystal's structure and ground state.", "The crystal's relaxation began in space group C2/m with 6 atoms in the primitive cell, and ended within 0.03 Å of the higher symmetry of space group R-3m.", "The crystal lies 93 meV per atom above another structure of this formula, a measured one (COD 2217766) in space group Pnma."]}, "run_times": {"this_property": ["r²SCAN+rVV10 single point with independent-particle optics (6 atoms, 576 k-points, 75 bands, k·p interpolation between the k-points): 77 s on 4 vCPUs (AMD EPYC)."]}}